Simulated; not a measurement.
{"formula": "Tm3Cu4Sn4", "space_group": "C2/m", "property": "optical response and colour of a metal", "method": {"name": "r²SCAN", "program": "our DFT code", "known_error": "In our tests on 21 metals, its reflectance near 633 nm missed the measured one by 4 percentage points in the median, but by 19 to 28 in copper, TiN and AuAl₂, and in an earlier test by 38 in VN."}, "notes": ["The spectrum is that of independent particles, without local fields or spin–orbit coupling. The free electrons' damping isn't calculated, but taken as 0.1 eV. The transitions between bands are smeared by 0.1 eV, and their lifetimes, which would smooth peaks and dips, are left out.", "A reflectance is a flat surface's at normal incidence, and the colour is that of its mirror reflection in daylight. They and ε are means over polarisations. The film is free-standing and has that mean ε, and the sunlight is AM1.5G. The sphere is far smaller than the wavelength, and a value for a range is a mean over photon energy. The dip is the lowest clear local minimum from 390 to 750 nm, and its place is only rough.", "r²SCAN puts the filled d bands of Cu too high, so any transitions from them begin too low, in a true metal by some tenths of an eV. The 4f electrons of Tm are held in the core, so every transition from or to them is missing.", "The lowest plasmon is taken as the first energy at which ε₁ rises through zero with an ε₂ under 2, or under 5 if that zero is sharp. The strongest peak of energy loss can lie far higher. Over 8 eV ε₁ often grazes zero, so the plasmon can be many eV wide, and another zero could have counted. Its energy hasn't been tested against measurement.", "The remaining notes are on the crystal's structure and ground state.", "Tm is calculated as trivalent, with its 4f electrons held in the core, so their moment and levels are left out. Its PAW file is pslibrary's, regenerated with an added f projector that was set by agreement with VASP.", "r²SCAN puts grey tin, the reference for Sn, about 0.1 eV per atom too far below white tin, the metal (against the real difference in Mehl et al., arXiv:2010.07168). So a metal's formation energy can be about 0.1 eV too high for each Sn atom, as our fit to measured intermetallics also finds, with a wide scatter. That changes its energy above the hull only where elemental Sn is a competing phase.", "The ground state's values with spin–orbit coupling are our DFT code's without it, plus the changes that VASP finds in r²SCAN, since our DFT code can't add it with our PAW files that hold 4f electrons in the core."], "structure": {"cell": {"a": 15.948, "b": 4.382, "c": 6.902, "beta": 114.68}, "sites": [["Tm", "2a", 0, 0, 0], ["Tm", "4i", 0.1301, 0, 0.6478], ["Cu", "4i", 0.3129, 0, 0.6174], ["Cu", "4i", 0.344, 0, 0.0217], ["Sn", "4i", 0.2177, 0, 0.1962], ["Sn", "4i", 0.4877, 0, 0.6911]], "relaxed_in": "r²SCAN", "starting_structure": "a calculated one from the Materials Project"}, "values": {"unscreened_plasma_energy_of_free_electrons_eV": 3.2, "least_unscreened_plasma_energy_over_polarisations_eV": 2.5, "polarisation_of_plasmon_and_onset": "in the direction in which the crystal conducts best", "lowest_plasmon_eV": 14.36, "interband_onset_eV": null, "reflectance_percent": {"450 nm": 51, "550 nm": 50, "633 nm": 48, "650 nm": 49}, "permittivity_at_633_nm": {"ε1": 7.1, "ε2": 19}, "dip_in_reflectance": {"wavelength_nm": 610, "reflectance_percent": 47}, "interband_ε2": {"0.5 eV": 28, "0.75 eV": 22, "1 eV": 18, "1.25 eV": 18, "1.5 eV": 21, "2 eV": 18, "3 eV": 18, "5 eV": 8.3}, "colour_CIELAB": {"L*": 76, "a*": -2, "b*": -2, "C*": 2}, "sunlight_absorbed_by_an_opaque_piece_percent": 49, "daylight_through_a_10_nm_film_percent": 22, "width_of_hyperbolic_range_eV": 0.0, "absorption_of_a_small_sphere_in_water_um2_per_um3": {"400 to 700 nm": 12, "700 to 1350 nm": 4.8}, "mean_interband_ε2_from_800_to_2500_nm": 21}, "ground_state": {"method": "r²SCAN", "program": "our DFT code", "energy_above_hull_meV_per_atom": 25, "magnetic_order_without_4f_moments": "none"}, "notes_on_the_results": {"notes": ["The free electrons' plasma energy is 3.20 eV (3.9 along b, 3.0 nearly perpendicular to the ab plane and 2.5 at 3° from a). The plasmon is given for light polarised in the direction in which the crystal conducts best. That polarisation's ε₁ first rises through zero at 1.01 eV, but with an ε₂ of 18 that is too damped to count as a plasmon. The lowest zero that is sharp, or has little loss, is the plasmon at 14.36 eV.", "Up to 8 eV, the mean ε₂ of the transitions between bands has a local peak of 24 at 1.6 eV. For light polarised in the direction in which the crystal conducts best, the ε₂ of the transitions between bands is already over 1 at 0.3 eV, the lowest energy that is looked at, so no onset is given. A clear window, in which it stays under 1 just above the plasmon, is looked for only where the plasmon lies under 5 eV.", "At 633 nm, depending on the polarisation, the reflectance runs from 46 to 50%, a contrast of 4 points.", "The absorption of a small sphere of it in water has no strong, clear peak between 0.5 and 5 eV, but rises to 64 μm² per μm³ by 5 eV. The sphere's plasmon needs ε₁ near −3.5 and a small ε₂.", "From 2.71 eV to 3.55 eV, ε₁ is negative for one polarisation and positive for another, and that is the widest of several such stretches. But to count as hyperbolic it has to be larger in size than ε₂ in both, and no such range is 0.05 eV wide. Within that stretch it comes nearest at 3.29 eV, where ε is −1.9 + 18i at 5° from c and 1.6 + 16i along b."]}, "run_times": {"this_property": ["Our DFT code, r²SCAN single point with independent-particle optics (11 atoms, 300 k-points, 162 bands, k·p interpolation between the k-points): 62 s on 16 vCPUs (AMD EPYC)."]}}